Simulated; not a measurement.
{"material": "amorphous In₈₀Al₁₃Zn₇ oxide", "nominal_atomic_percent": {"Al": 5.27, "In": 32.45, "O": 59.43, "Zn": 2.84}, "how_its_cells_were_made": "The learned potential PET-MAD-S 1.6 cooled 6 melts of about 101 atoms (starting temperature 2900 to 3400 K) at 71 to 190 K/ps, with its pressure corrected to DFT's, to 45% of their starting temperature, and then to 300 K in a few ps. VASP, in r²SCAN+rVV10 without spin, then relaxed each glass's atoms and volume at 0 K. Springs kept the hot anions from pairing. So fast a quench leaves more disorder than a real glass has, and the composition may really crystallise or unmix.", "cell": "Number 4 of 6. One cell's values scatter about the glass's.", "atoms_in_the_cell": {"Al": 5, "In": 33, "O": 60, "Zn": 3}, "structure": {"method": "A learned potential's quench, last relaxed in r²SCAN+rVV10 by our DFT code.", "cubic_cell_side_angstrom": 10.812, "positions_angstrom": {"Al": [[1.87, 4.39, 4.1], [4.38, 5.46, 5.8], [7.48, 9.31, 4.22], [3.12, 2.74, 6.46], [10.16, 0.29, 7.89]], "In": [[10.29, 6.3, 4.02], [0.47, 6.39, 7.29], [0.07, 3.3, 6.35], [9.66, 3.94, 9.5], [1.21, 1.42, 3.74], [3.28, 7.45, 8.46], [9.22, 3.37, 3.19], [5.57, 8.75, 6.56], [3.91, 2.32, 1.2], [9.85, 1.01, 0.42], [8.66, 8.04, 6.88], [7.55, 4.32, 6.36], [3.29, 7.1, 2.99], [5.74, 2.94, 3.8], [8.82, 0.74, 5.41], [7.59, 9.61, 9.86], [9.98, 9.05, 2.16], [1.18, 8.79, 5.06], [7.0, 3.52, 0.69], [2.68, 10.34, 7.08], [6.75, 6.5, 9.06], [1.98, 1.86, 9.3], [4.14, 10.17, 3.66], [6.79, 0.36, 1.87], [2.42, 9.87, 0.93], [0.17, 9.04, 9.63], [1.3, 6.51, 10.8], [4.59, 3.84, 8.96], [5.8, 1.2, 6.46], [8.79, 6.36, 0.79], [7.06, 6.15, 3.62], [4.87, 0.36, 9.46], [1.05, 3.65, 1.15]], "O": [[8.73, 7.32, 2.79], [2.34, 0.04, 2.78], [1.94, 2.91, 5.07], [9.03, 10.06, 3.79], [4.98, 1.15, 2.67], [5.43, 6.66, 2.36], [3.79, 1.48, 7.83], [9.43, 1.84, 7.46], [10.3, 7.53, 5.68], [10.17, 2.16, 4.71], [5.24, 3.89, 1.88], [7.88, 5.03, 10.14], [10.35, 7.72, 0.48], [10.59, 5.05, 0.22], [7.01, 10.43, 5.53], [1.64, 2.74, 7.52], [8.41, 2.37, 10.38], [2.66, 5.87, 1.4], [1.85, 5.98, 8.83], [7.31, 2.38, 5.33], [0.25, 2.46, 10.25], [4.45, 10.37, 5.81], [0.74, 7.92, 3.18], [3.26, 8.43, 4.53], [10.57, 2.11, 2.09], [2.14, 8.39, 10.18], [4.45, 2.28, 5.31], [1.38, 0.01, 5.45], [6.43, 3.32, 7.86], [2.91, 3.48, 10.44], [5.91, 10.2, 0.18], [4.63, 6.88, 6.84], [3.28, 5.43, 4.37], [8.49, 10.3, 1.04], [9.41, 10.54, 9.39], [8.04, 4.81, 2.04], [3.91, 8.8, 1.8], [7.63, 6.14, 7.26], [6.99, 8.51, 8.16], [3.16, 0.71, 10.68], [0.39, 4.65, 3.04], [7.49, 2.25, 2.48], [1.83, 8.3, 7.08], [8.7, 4.92, 4.63], [7.22, 7.7, 0.02], [3.83, 4.29, 7.01], [7.13, 7.84, 5.13], [6.61, 0.44, 8.3], [2.42, 3.06, 2.59], [0.39, 10.22, 0.74], [6.25, 9.48, 3.0], [9.99, 7.6, 8.51], [5.46, 2.4, 10.38], [9.91, 4.64, 7.61], [4.2, 9.38, 8.34], [4.87, 5.82, 9.78], [9.58, 10.02, 6.67], [5.89, 4.9, 4.96], [0.83, 5.2, 5.5], [1.03, 0.02, 8.47]], "Zn": [[4.55, 5.51, 0.95], [7.66, 2.01, 8.63], [5.78, 8.34, 1.32]]}}, "density": {"method": "The volume that VASP's r²SCAN+rVV10 gave after the learned potential's quench.", "known_error": "It was 4% from the measured density (root mean square) in 45 oxide glasses and dense films.", "g_per_cm3": 6.67}, "thermal_conductivity": {"method": "Calculated by the harmonic theory of Allen and Feldman, in r²SCAN+rVV10 without spin, by our plane-wave PAW DFT code. That relaxed the cell's atoms again at its volume, to 0.003 eV/Å, and found its force constants by perturbation theory, at 500 eV and Γ. They were interpolated to 4×4×4 wavevectors, with the long-ranged forces of the Born charges. A mode's diffusivity sums its couplings to the others by the heat flux, and we gave that sum's delta function a Gaussian's standard deviation of 1.1 meV, which is four spacings of the lower half of the modes. The modes have Bose–Einstein statistics, and the structure is frozen at every temperature. Anharmonicity, the long free paths of sound waves, any electrons' heat and a film's interfaces are left out.", "known_error": "It usually reads low, and it failed its check on films. For about 55 bulk oxide glasses at room temperature, it gave a median 0.8 of the measured value, and 0.65 to 1.1 for eight in ten. About a quarter of those were measured as diffusivities, which we multiplied by our own heat capacities. For 19 oxide and nitride films the median was 0.8 too, but that range was 0.5 to 1.6, and it predicted the changes between one laboratory's films no better than assuming none. In–Zn and In–Ga–Zn oxides read 0.45 to 0.75, and no oxide of Hf or Zr could be checked. Other temperatures are nearly unchecked, and the cold values can be much lower still, as Si₃N₄'s was at 100 K.", "cautions": ["Some of these results are doubtful; see the notes after them."], "at_300_k_w_per_m_k": 0.862, "along_x_y_and_z_at_300_k_w_per_m_k": [0.85, 0.871, 0.865], "by_temperature_w_per_m_k": {"100 K": 0.467, "150 K": 0.626, "200 K": 0.737, "250 K": 0.811, "300 K": 0.862, "400 K": 0.923, "500 K": 0.955, "600 K": 0.974}, "notes_on_the_results": {"cautions": ["In this cell, the Bragg reflections are near or over our limit for a glass, so there may be some crystalline order."]}}, "dielectric_response": {"method": "Perturbation theory in r²SCAN+rVV10 by our DFT code, on a shifted 2×2×2 mesh, with the ions' part from the harmonic modes at Γ. One soft mode can dominate that part in a cell.", "known_error": "These weren't themselves checked against measurements. In 356 oxide cells both constants were a median 2% above those of a method in VASP, whose static constant erred by about 25% against measured oxides. That one was 1.6 to 1.8 times too high for five of nine films with much La or Zr, and only 0.4 to 0.6 of the four highest measured constants, those of Nb₂O₅, SrTa₂O₆, LaLuO₃ and a bismuth borate.", "electronic_dielectric_constant": 4.38, "static_dielectric_constant": 14.8, "mean_born_charges_e": {"Al": 2.84, "In": 3.27, "O": -2.15, "Zn": 2.17}}, "notes_on_the_results": {"remarks": ["1 of the 6 melts showed Bragg peaks at first, and ended amorphous only when cooled again, faster."]}, "run_times": ["r²SCAN+rVV10 relaxation, perturbation theory with a field and Allen–Feldman sums in our DFT code (101 atoms): 723 s on 16 vCPUs (AMD EPYC)."]}